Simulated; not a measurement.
{"formula": "In5Ga3", "space_group": "Cmmm", "property": "orbital make-up of the electronic states", "method": {"name": "r²SCAN, with Löwdin's projections of the states", "program": "our DFT code", "known_error": "In our tests on 61 crystals, our DFT code and VASP agreed within 0.05 eV on a centre and 1 point on a share nine times in ten, but another choice of orbitals often changes a share by 10 to 60% of itself, and typically moves a centre by 0.1 eV, or by 0.3 for an early metal's d and 0.7 for a metal's p."}, "notes": ["Our DFT code projects the states on free atoms' orbitals, made orthogonal by Löwdin's method, and our own script averages over energy, so counts and shares are approximate.", "A shell's centre is the mean energy of the middle 80% of its filled states, over all its element's atoms, and its marks are the means around their 10% and 90% points. Its count includes its share of the bonds, so a formally empty shell has one too.", "Energies are from the Fermi level, and states are counted down to −17 eV. A shell may have gaps between its marks, so its centre is a mean and needn't be a level. Weight in a distant band can pull a mark far out, and the centre too.", "Densities of states are of both spins, and are converged to about 5%, except beside narrow peaks and in dips. Those at the Fermi level are averaged over about 0.1 eV, so beside a steep edge they take in its tail.", "The rest of the states lies in shells that aren't named, such as most elements' outer s, or in no orbital, as between the atoms.", "These states are calculated without spin–orbit coupling, which would split In 5p."], "structure": {"cell": {"a": 4.338, "b": 4.711, "c": 18.147}, "sites": [["In", "2a", 0, 0, 0], ["In", "4k", 0, 0, 0.2821], ["In", "4l", 0, 0.5, 0.1413], ["Ga", "2d", 0, 0, 0.5], ["Ga", "4l", 0, 0.5, 0.403]], "relaxed_in": "r²SCAN", "starting_structure": "a calculated one from the Alexandria database"}, "values": {"filled_shells": {"In 5s": {"electrons_per_atom": 1.3, "centre_eV": -4.49, "lower_mark_eV": -8.5, "upper_mark_eV": -1.0}, "In 5p": {"electrons_per_atom": 1.7, "centre_eV": -3.69, "lower_mark_eV": -8.1, "upper_mark_eV": -0.6}, "Ga 4s": {"electrons_per_atom": 1.3, "centre_eV": -5.13, "lower_mark_eV": -9.7, "upper_mark_eV": -1.2}, "Ga 4p": {"electrons_per_atom": 1.8, "centre_eV": -4.15, "lower_mark_eV": -9.0, "upper_mark_eV": -0.6}}, "states_at_the_fermi_level_per_eV_per_atom": 0.41, "mean_states_per_eV_per_atom_in_ranges_from_the_fermi_level": {"−1.5 to 0 eV": 0.42, "−0.3 to 0 eV": 0.43, "0 to 0.3 eV": 0.43, "0 to 1.5 eV": 0.43}, "shares_at_the_fermi_level_percent": {"In 5p": 44, "Ga 4p": 25, "In 5s": 19, "Ga 4s": 10, "the rest": 2}, "states_at_the_fermi_level_per_eV_per_atom_of_its_element": {"In 5s": 0.12, "In 5p": 0.29, "Ga 4s": 0.11, "Ga 4p": 0.27}}, "ground_state": {"method": "r²SCAN", "program": "our DFT code", "energy_above_hull_meV_per_atom": 78, "magnetic_order": "none"}, "notes_on_the_results": {"notes": ["Within 1.5 eV of the Fermi level the density of states, per eV and atom and averaged over about 0.1 eV, is highest (0.47) at +1.45 eV. Within 1.5 eV of the Fermi level it is lowest (0.38) at the lower end of that range."]}, "run_times": {"this_property": ["Our DFT code, r²SCAN single point with density of states (8 atoms, 363 k-points, 1,764-point k-mesh for the density of states): 25 s on 16 vCPUs (AMD EPYC)."]}}